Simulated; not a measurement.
{"formula": "Tb3WO6(BO3)", "space_group": "P6_3", "property": "band gap under pressure", "method": {"name": "r²SCAN, from cells of slightly less and more volume with the shape and atoms relaxed, at 0 K", "program": "our DFT code", "known_error": "In our tests of r²SCAN on nine mostly stiff crystals without moments, the gap's dE/d ln V was on average 1.0 eV from the measured one and its dE/dP 7 meV per GPa, though a soft crystal's error per GPa can be many times that; none of those tests used our PAW files with 4f in the core."}, "notes": ["With 4f held in the core, the band edges are those of the other electrons, and the real crystal may have a 4f level between them.", "The slopes leave out spin–orbit coupling, which can change them.", "The remaining notes are on the crystal's structure and ground state.", "Tb is calculated as trivalent, with its 4f electrons held in the core, so their moment and levels are left out. Its PAW file is pslibrary's, regenerated with an added f projector that was set by agreement with VASP.", "Tb's filled 4f level can really lie above the anions' bands, and narrow the gap greatly.", "The gap in r²SCAN is usually too narrow, unless a real 4f level lies inside it.", "The ground state's values with spin–orbit coupling are our DFT code's without it, plus the changes that VASP finds in r²SCAN, since our DFT code can't add it with our PAW files that hold 4f electrons in the core."], "caution": "Some of these results are doubtful; see the notes after them.", "structure": {"cell": {"a": 8.478, "c": 5.363}, "sites": [["Tb", "6c", 0.0833, 0.358, 0], ["W", "2b", "1/3", "2/3", 0.458], ["B", "2a", 0, 0, 0.3368], ["O", "6c", 0.0523, 0.181, 0.3462], ["O", "6c", 0.1337, 0.619, 0.2245], ["O", "6c", 0.1977, 0.7315, 0.6653]], "relaxed_in": "r²SCAN", "starting_structure": "a calculated one from the Materials Project"}, "values": {"gap_slope_with_pressure_meV_per_GPa": 5.7, "gap_slope_with_log_volume_eV": -0.8, "least_direct_gap_slope_with_log_volume_eV": -0.66, "hydrostatic_bulk_modulus_GPa": 140}, "ground_state": {"method": "r²SCAN", "program": "our DFT code", "energy_above_hull_meV_per_atom": 3, "band_gap_eV": 3.81, "band_gap_with_spin_orbit_eV": 3.75, "magnetic_order_without_4f_moments": "none"}, "notes_on_the_results": {"notes": ["With 2% less and more volume (steps of 0.02 in ln V), and the shape and atoms relaxed, the pressure changes by +3.01 and −2.60 GPa, which is a bulk modulus of 140 GPa. Each 1% of volume changes a by 0.34% and c by 0.32%.", "The r²SCAN gap changes by +14 meV when squeezed and by −18 meV when stretched, so dE/d ln V is −0.80 eV and dE/dP is 5.7 meV per GPa.", "The least direct gap changes by +11 meV when squeezed and by −16 meV when stretched, so its dE/d ln V is −0.66 eV and its dE/dP is 4.7 meV per GPa.", "A slope of under 1 eV in the volume is within the method's error, so even its sign is unsure."]}, "run_times": {"this_property": ["Our DFT code, r²SCAN relaxation in a fixed cell, 7 runs (28 atoms, 175 k-points): from 21 s (3 steps) to 48 s (7 steps) on 16 vCPUs (AMD EPYC), summing to 4.0 min.", "Our DFT code, r²SCAN single point with band energies, 3 runs (28 atoms, 45 k-points, bands at 30 k-points): 13 to 18 s each on 16 vCPUs (AMD EPYC), summing to 46 s.", "Together these used 77 vCPU-minutes."]}}